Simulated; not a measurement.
{"formula": "ZnMoF5", "space_group": "C2/c", "property": "effective masses", "method": {"name": "r²SCAN+U without spin–orbit coupling or phonons, as the bare bands' conductivity masses, averaged over each edge's carriers at 300 K", "program": "The DFT code and BoltzTraP2 26.3.1"}, "notes": ["A carrier's mass is the harmonic mean over directions.", "The distance to the next band is the least at one k-point, among the states within 0.1 eV of the edge.", "The moments are held in their order, which a real crystal may have lost at 300 K. Another order, even of nearly the same energy, can halve or double a heavy mass.", "Values are capped at 50 mₑ. A heavier mass is only rough, and the interpolation's noise can make it far too light.", "These masses can depend strongly on the U, and with the same U two codes differed by a quarter in one of our tests. Real carriers in such a crystal may hop as small polarons, which are left out.", "Coordinates of k are in the reciprocal axes of the conventional cell.", "The remaining notes are on the crystal's structure and ground state.", "The gap in r²SCAN+U may be too narrow, but a U on Mo or W can also open a gap in a crystal that is really a metal.", "r²SCAN+U can choose the wrong magnetic order, or give one to a crystal that really has none."], "caution": "Some of these results are doubtful; see the notes after them.", "values": {"electron_mass_mₑ": 0.64, "electron_masses_by_direction_mₑ": {"normal to the bc plane": 0.54, "along b": 0.65, "along c": 0.74}, "electron_density_of_states_mass_mₑ": 0.63, "effective_density_of_conduction_states_at_300_K_per_cm3": 1.3e+19, "conduction_bottom_at": "Γ", "distance_to_the_next_conduction_band_of_its_spin_eV": 0.57, "hole_mass_mₑ": "over 50", "hole_masses_by_direction_mₑ": {"along b": "over 50", "along [101]": "over 50", "at 8° from [10−1]": "over 50"}, "hole_density_of_states_mass_mₑ": 41, "effective_density_of_valence_states_at_300_K_per_cm3": 6.6e+21, "valence_top_at": "near k = (0.52, 0.09, −0.36)", "distance_to_the_next_valence_band_of_its_spin_eV": 0.24}, "structure": {"cell": {"a": 8.568, "b": 6.447, "c": 7.668, "beta": 115.16}, "sites": [["Zn", "4e", 0, 0.5156, 0.25], ["Mo", "4a", 0, 0, 0], ["F", "4e", 0, 0.8724, 0.25], ["F", "8f", 0.0311, 0.308, 0.455], ["F", "8f", 0.2424, 0.4383, 0.8503]], "relaxed_in": "r²SCAN+U (U = 2.7 eV on Mo)", "starting_structure": "a calculated one from the Alexandria database"}, "ground_state": {"method": "r²SCAN+U", "program": "dft", "energy_above_hull_meV_per_atom": 64, "magnetic_order": "antiferromagnetic", "kind_of_order_is_decided_in_this_method": false}, "notes_on_the_results": {"notes": ["The valence band comes within 0.02 eV of its top at Γ too.", "Holes, whose edge lies at a point near k = (0.52, 0.09, −0.36): 200 mₑ along b, 460 along [101] and 1200 at 8° from [10−1], with a harmonic mean of 370. Their band comes within 0.02 eV of that edge at Γ, where the gap counts as direct. Their density-of-states mass, with all bands and valleys, is 41.1 mₑ. At the edge's own wavevector, the next band of its spin lies 0.26 eV lower. Among the states within 0.1 eV of the edge, that vertical distance falls to about 0.24 eV.", "The remaining notes are on the crystal's structure and ground state.", "The crystal's relaxation moved far from the starting structure.", "The magnetic order is undecided, since the lowest states are too close to rank with confidence.", "The gap depends on the order: in r²SCAN+U and on the same k-points, another state, with a net moment of 3.0 μB per formula unit, has a gap that is 0.32 eV narrower."], "on_the_method": {"known_error": "We have no test on magnets or on bands as narrow as its holes', whose masses depend strongly on the functional and the U, and whose real carriers often hop as small polarons."}}, "run_times": {"this_property": ["r²SCAN+U single point with band energies, 6 runs (14 atoms, 245 k-points, spin-polarised): from 16 s (bands at 1 k-point) to 41 s (bands at 255 k-points) on 16 vCPUs (AMD EPYC), summing to 3.1 min.", "BoltzTraP2, band interpolation and Boltzmann transport (14 atoms, 8 bands, 612 irreducible k-points): 14 s on 4 vCPUs (AMD EPYC).", "Together these used 51 vCPU-minutes."]}}